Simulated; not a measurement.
{"material": "amorphous Zr₆₅Nb₁₉Ta₁₆", "family": "amorphous metals", "design": {"base": "Zr", "second": "Nb", "second_percent": 19, "third": "Ta", "third_percent": 16, "fourth": null, "fourth_percent": 0}, "nominal_atomic_percent": {"Nb": 19.0, "Ta": 16.0, "Zr": 65.0}, "method": "One cell of this glass, which learned potentials quenched from the melt and DFT then relaxed. One cell's values scatter about the glass's. So fast a quench leaves more disorder than a real glass has, and the composition may really crystallise or unmix. VASP then calculated the cells in r²SCAN at one k-point, without spin. A cell counts as relaxed if no force is over 0.15 eV/Å. For the moduli, our DFT code relaxed the atoms of this cell further, to a tolerance of 0.01 eV/Å, in r²SCAN at one k-point, at VASP's volume and with spin treated as in VASP. No atom moved by more than 0.04 Å. Our DFT code then relaxed the atoms again under each of six strains, at ±1%. A cell gives no moduli if an atom then moves by over 0.15 Å. One k-point is coarse for a metal, so a finer mesh could move the moduli either way. The moduli are Voigt's averages, an upper bound. Neighbours are counted within the mean of their solid-angle shells, and their means are over the atoms. The mean bond length averages each kind of bond's median. The formation energy is from the elements' crystals and molecules, whose runs had their own cutoff and k-meshes, with no correction.", "check_against_measurements": {"summary": "Against measurements on amorphous metals, this method's mean error, and its root-mean-square error in a change, were: density 3% high and 9% (31 cases); Young's modulus 9% low and 17% (58 cases, and 2 with no value). Over amorphous materials of all sorts, they were 1% high and 2% for 50 bond lengths, and 1% high and 13% for 53 coordination numbers. No formation energy or thermal conductivity was compared. Magnetisations were compared almost only for alloys rich in Fe, Co and Ni. The spins start parallel, so a dilute alloy can keep a moment here and really be no ferromagnet, as Co₄₅Y₅₅ did, with 0.12 T. Moduli for which DFT relaxed the atoms under strain, as here, weren't compared with measurements. In those that were, a learned potential proposed how the atoms shift, which relaxes them less fully, and so gives stiffer values. So this record's method is probably further below measured moduli, on average, than that comparison shows.", "properties": {"density": {"bar": "missed, with an error in a change of 9%, against a bar of 5.5% and 80% for predicting no change", "least_change_taken_as_resolved": "10%"}, "Young's modulus": {"bar": "unchecked", "least_change_taken_as_resolved": "22%"}}}, "atoms_in_the_cell": {"Nb": 18, "Ta": 16, "Zr": 63}, "density_g_per_cm3": 8.212, "youngs_modulus_gpa": 55.676, "mean_coordination": 12.557, "mean_bond_length_angstrom": 3.134, "formation_energy_ev_per_atom": 0.151, "bulk_modulus_gpa": 109.564, "shear_modulus_gpa": 19.669, "failures": [], "structure_from_the_learned_potential": {"cubic_cell_side_angstrom": 12.805, "positions_angstrom": {"Nb": [[5.445, 3.445, 2.641], [7.791, 10.201, 10.979], [0.342, 2.942, 3.145], [1.121, 11.272, 5.076], [2.705, 6.849, 5.773], [9.79, 8.945, 9.387], [5.75, 3.036, 8.983], [4.204, 9.022, 1.568], [2.838, 1.806, 11.907], [11.594, 10.517, 3.561], [10.106, 9.434, 12.156], [12.64, 8.841, 9.406], [0.381, 2.317, 9.055], [0.626, 8.456, 4.455], [11.101, 12.337, 5.666], [7.07, 12.136, 3.092], [4.242, 8.644, 7.652], [7.224, 1.796, 1.185]], "Ta": [[7.846, 6.238, 3.679], [3.556, 9.142, 4.643], [11.668, 3.874, 7.207], [10.106, 4.824, 2.968], [0.232, 10.266, 11.905], [4.377, 5.254, 7.58], [8.973, 10.493, 4.815], [4.42, 6.402, 0.417], [12.467, 0.369, 3.389], [1.624, 9.226, 7.021], [5.934, 0.577, 7.559], [8.666, 8.238, 6.483], [4.325, 11.369, 3.38], [3.797, 2.346, 6.949], [8.231, 0.29, 5.56], [9.651, 12.774, 3.04]], "Zr": [[3.199, 4.037, 4.639], [11.79, 7.161, 11.585], [4.45, 0.835, 1.41], [5.63, 0.702, 11.291], [0.755, 1.578, 6.132], [2.644, 3.739, 1.622], [9.943, 3.703, 9.404], [7.478, 4.864, 1.066], [10.253, 4.536, 12.323], [10.701, 2.362, 4.825], [8.664, 11.105, 7.744], [5.211, 5.89, 10.417], [12.232, 8.548, 1.497], [10.572, 2.232, 1.51], [10.661, 1.525, 11.246], [0.659, 0.11, 10.888], [9.074, 10.033, 1.887], [10.463, 7.72, 4.169], [12.775, 5.32, 4.52], [2.363, 7.021, 9.131], [5.451, 1.118, 4.678], [6.61, 9.089, 3.485], [2.2, 6.958, 2.483], [2.035, 8.344, 12.308], [6.911, 8.338, 8.837], [2.44, 10.245, 9.662], [12.524, 5.399, 1.428], [10.726, 11.483, 10.213], [5.003, 6.35, 3.171], [6.854, 7.994, 0.613], [1.62, 10.56, 2.189], [11.361, 9.648, 6.632], [5.054, 3.529, 12.445], [1.597, 4.437, 7.166], [8.29, 6.608, 11.138], [0.195, 3.085, 12.226], [3.211, 11.415, 12.308], [1.27, 0.742, 1.072], [5.501, 11.099, 9.25], [11.496, 11.931, 0.715], [8.103, 2.765, 3.708], [3.466, 11.851, 6.546], [6.124, 11.035, 0.542], [10.167, 6.496, 8.581], [2.585, 1.005, 3.881], [0.415, 11.834, 7.991], [10.818, 1.005, 8.02], [9.604, 7.027, 1.166], [7.351, 5.372, 8.215], [2.107, 5.412, 12.029], [12.761, 5.094, 9.719], [8.094, 0.479, 9.671], [8.271, 2.556, 7.215], [2.984, 3.717, 9.749], [6.155, 10.652, 5.991], [5.947, 7.207, 5.879], [9.395, 5.21, 5.839], [3.175, 0.617, 9.164], [4.887, 8.88, 11.256], [6.13, 4.023, 5.656], [7.765, 3.112, 11.258], [8.707, 12.494, 12.732], [12.517, 6.906, 6.94]]}}, "structure_relaxed_by_dft": {"cubic_cell_side_angstrom": 12.777, "positions_angstrom": {"Nb": [[5.431, 3.438, 2.607], [7.738, 10.253, 10.943], [0.273, 2.928, 3.121], [1.062, 11.257, 5.066], [2.745, 6.796, 5.759], [9.627, 8.804, 9.505], [5.781, 3.218, 8.971], [4.152, 9.081, 1.587], [2.821, 1.755, 11.831], [11.48, 10.475, 3.599], [10.057, 9.365, 12.168], [12.593, 8.809, 9.432], [0.379, 2.277, 8.969], [0.647, 8.505, 4.391], [11.042, 12.261, 5.594], [6.974, 12.0, 3.157], [4.178, 8.701, 7.615], [7.291, 1.926, 1.028]], "Ta": [[7.84, 6.242, 3.67], [3.548, 9.168, 4.679], [11.746, 3.774, 7.016], [10.086, 4.791, 3.068], [0.274, 10.253, 11.88], [4.461, 5.417, 7.557], [8.861, 10.337, 4.849], [4.486, 6.386, 0.655], [12.458, 0.367, 3.316], [1.604, 9.212, 7.008], [5.842, 0.637, 7.595], [8.73, 8.176, 6.678], [4.241, 11.373, 3.3], [3.879, 2.4, 6.93], [8.188, 0.207, 5.565], [9.592, 12.687, 2.995]], "Zr": [[3.132, 3.931, 4.675], [11.86, 7.138, 11.602], [4.585, 0.812, 1.363], [5.578, 0.73, 11.172], [0.796, 1.453, 6.046], [2.67, 3.738, 1.668], [9.964, 3.724, 9.249], [7.447, 4.894, 1.051], [10.238, 4.53, 12.236], [10.619, 2.259, 4.77], [8.717, 11.032, 7.768], [5.138, 5.959, 10.481], [12.134, 8.531, 1.487], [10.516, 2.241, 1.484], [10.702, 1.58, 11.112], [0.598, 0.11, 10.889], [9.014, 10.013, 1.877], [10.422, 7.647, 4.236], [12.776, 5.334, 4.438], [2.308, 6.972, 9.085], [5.454, 1.098, 4.698], [6.514, 9.025, 3.375], [2.218, 6.961, 2.554], [2.05, 8.334, 12.377], [6.73, 8.309, 8.871], [2.452, 10.218, 9.629], [12.479, 5.37, 1.412], [10.679, 11.427, 10.232], [4.875, 6.257, 3.514], [6.84, 8.037, 0.47], [1.54, 10.541, 2.154], [11.341, 9.582, 6.685], [5.034, 3.568, 12.431], [1.685, 4.356, 7.165], [8.248, 6.444, 11.066], [0.212, 3.138, 12.246], [3.226, 11.423, 12.314], [1.291, 0.741, 1.029], [5.445, 11.129, 9.164], [11.441, 11.873, 0.715], [8.077, 2.616, 3.634], [3.374, 11.826, 6.54], [6.19, 11.014, 0.525], [10.413, 6.566, 8.655], [2.611, 0.967, 3.755], [0.358, 11.764, 8.025], [10.76, 0.954, 7.946], [9.521, 7.014, 1.184], [7.459, 5.482, 8.126], [2.253, 5.447, 12.029], [0.025, 4.953, 9.73], [8.077, 0.454, 9.626], [8.157, 2.508, 7.189], [3.034, 3.781, 9.778], [6.104, 10.616, 5.996], [6.053, 7.346, 5.893], [9.457, 5.173, 5.932], [3.047, 0.718, 9.095], [4.822, 8.974, 11.242], [6.147, 4.075, 5.591], [7.769, 3.135, 11.136], [8.705, 12.519, 12.647], [12.599, 6.854, 6.811]]}}, "run_times": ["tight r²SCAN relaxation in our DFT code, 5 runs (97 to 103 atoms): 36 to 226 s each on 16 vCPUs (AMD EPYC).", "r²SCAN relaxations in our DFT code at a strain of each sign, 26 runs (97 to 103 atoms): 62 to 162 s each on 16 vCPUs (AMD EPYC, Intel Xeon)."]}